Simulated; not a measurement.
{"series": "on α-cristobalite SiO₂(101) with 4.9 NH₂ per nm²: HY replaces a surface NH₂ with Y, releasing NH₃", "what_changes": "the molecule HY", "about": "These values are gathered from the members' own records, and the series may have further members that aren't given here. A pair of members is compared in the methods that have both. The methods disagree on it if two put it in opposite orders, each by more than any stated margin, and it's otherwise too close to tell if one is within that margin. Signs are counted likewise. A percentage is null where the mean size is within the margin. Agreement between methods doesn't show that they're right.", "quantities": [{"quantity": "the barrier from the lowest earlier minimum on the surface to the saddle, in eV", "methods_and_checks": ["Plane-wave PAW DFT on slabs in VASP 6.6.1, with no zero-point terms. A learned potential proposed the structures, r²SCAN+rVV10 converged them, and any other method is a single point on those. This sort of step hasn't been checked against measurements. Where 17 of our saddles' energies from the gas were set against experiments, mostly for small molecules on silicon and metals, r²SCAN+rVV10 was off by 0.38 eV on average (70% of their mean size), and too low in 16. On the same structures the error was 0.30 eV (55%) in rev-vdW-DF2, 0.28 eV (51%) in RPBE. These checks, and any counts of repeated searches, are from calculations in our DFT code, another code. On our DFT code's structures for 81 cases, VASP's barriers and energies differed from that code's by a mean 0.016 eV in r²SCAN+rVV10 (1.4% of their mean size), by 0.009 eV or less in HSE06-D3(BJ) and RPBE (under 1%), and by 0.031 eV in rev-vdW-DF2 (3%). In the 38 quickest of 64 cases that were repeated whole, r²SCAN+rVV10's values differed by a median 0.013 eV (1%). But three of those searches ended with another path or site, and had values up to fourfold, or 1.5 eV, apart. RPBE has no dispersion term, so can put a state that dispersion binds, as it does a large adsorbed molecule, far too high. The methods' agreement is therefore also counted without it. A value “on a cluster” is a hybrid's on the slab, corrected to the named method on a cluster that is cut from it, and so isn't independent of that hybrid's."], "members": [{"member": "HCOOH", "r²SCAN+rVV10": 0.9, "CCSD(T) on a cluster": 0.94, "HSE06-D3(BJ)": 1.01, "rev-vdW-DF2": 1.02, "RPBE": 1.19, "ωB97M-V on a cluster": 0.92}, {"member": "H₂O", "note": "Its own record lists a doubt.", "r²SCAN+rVV10": 1.36, "CCSD(T) on a cluster": 1.55, "HSE06-D3(BJ)": 1.41, "rev-vdW-DF2": 1.28, "RPBE": 1.45, "ωB97M-V on a cluster": 1.47}, {"member": "H₂O₂", "r²SCAN+rVV10": 1.26, "CCSD(T) on a cluster": 1.46, "HSE06-D3(BJ)": 1.36, "rev-vdW-DF2": 1.29, "RPBE": 1.36, "ωB97M-V on a cluster": 1.39}, {"member": "H₂S", "note": "Its own record lists a doubt.", "r²SCAN+rVV10": 0.82, "CCSD(T) on a cluster": 1.01, "HSE06-D3(BJ)": 0.82, "rev-vdW-DF2": 0.79, "RPBE": 0.95, "ωB97M-V on a cluster": 0.92}, {"member": "MeOH", "r²SCAN+rVV10": 1.29, "CCSD(T) on a cluster": 1.47, "HSE06-D3(BJ)": 1.35, "rev-vdW-DF2": 1.22, "RPBE": 1.42, "ωB97M-V on a cluster": 1.39}, {"member": "aniline", "r²SCAN+rVV10": 1.55, "HSE06-D3(BJ)": 1.58, "rev-vdW-DF2": 1.47, "RPBE": 1.69, "ωB97M-V on a cluster": 1.69}], "agreement": {"margin": 0.03, "all methods but CCSD(T) on a cluster and RPBE and ωB97M-V on a cluster": {"on_each_member's_sign": {"agree": 6, "disagree": 0}, "on_each_pair's_order": {"agree": 13, "disagree": 0, "too_close_to_tell": 2}}, "all methods": {"on_each_member's_sign": {"agree": 6, "disagree": 0}, "on_each_pair's_order": {"agree": 11, "disagree": 2, "too_close_to_tell": 2}}, "HSE06-D3(BJ) against r²SCAN+rVV10": {"on_each_member's_sign": {"agree": 6, "disagree": 0}, "on_each_pair's_order": {"agree": 14, "disagree": 0, "too_close_to_tell": 1}, "mean_difference": 0.0583, "mean_absolute_difference_as_percent_of_the_mean_size": 4.9, "mean_absolute_difference_in_changes_between_members_as_percent_of_their_mean_size": 15.2}, "rev-vdW-DF2 against r²SCAN+rVV10": {"on_each_member's_sign": {"agree": 6, "disagree": 0}, "on_each_pair's_order": {"agree": 13, "disagree": 0, "too_close_to_tell": 2}, "mean_difference": -0.0183, "mean_absolute_difference_as_percent_of_the_mean_size": 5.7, "mean_absolute_difference_in_changes_between_members_as_percent_of_their_mean_size": 27.1}, "RPBE against r²SCAN+rVV10": {"on_each_member's_sign": {"agree": 6, "disagree": 0}, "on_each_pair's_order": {"agree": 13, "disagree": 0, "too_close_to_tell": 2}, "mean_difference": 0.147, "mean_absolute_difference_as_percent_of_the_mean_size": 12.3, "mean_absolute_difference_in_changes_between_members_as_percent_of_their_mean_size": 22.1}, "ωB97M-V on a cluster against r²SCAN+rVV10": {"on_each_member's_sign": {"agree": 6, "disagree": 0}, "on_each_pair's_order": {"agree": 13, "disagree": 0, "too_close_to_tell": 2}, "mean_difference": 0.1, "mean_absolute_difference_as_percent_of_the_mean_size": 8.4, "mean_absolute_difference_in_changes_between_members_as_percent_of_their_mean_size": 13.8}, "CCSD(T) on a cluster against r²SCAN+rVV10": {"on_each_member's_sign": {"agree": 5, "disagree": 0}, "on_each_pair's_order": {"agree": 8, "disagree": 1, "too_close_to_tell": 1}, "mean_difference": 0.16, "mean_absolute_difference_as_percent_of_the_mean_size": 14.2, "mean_absolute_difference_in_changes_between_members_as_percent_of_their_mean_size": 22.4}}}, {"quantity": "the largest rise on the whole way from the reactants to the products, any desorption included, in eV", "methods_and_checks": ["Plane-wave PAW DFT on slabs in VASP 6.6.1, with no zero-point terms. A learned potential proposed the structures, r²SCAN+rVV10 converged them, and any other method is a single point on those. This sort of step hasn't been checked against measurements. Where 17 of our saddles' energies from the gas were set against experiments, mostly for small molecules on silicon and metals, r²SCAN+rVV10 was off by 0.38 eV on average (70% of their mean size), and too low in 16. On the same structures the error was 0.30 eV (55%) in rev-vdW-DF2, 0.28 eV (51%) in RPBE. These checks, and any counts of repeated searches, are from calculations in our DFT code, another code. On our DFT code's structures for 81 cases, VASP's barriers and energies differed from that code's by a mean 0.016 eV in r²SCAN+rVV10 (1.4% of their mean size), by 0.009 eV or less in HSE06-D3(BJ) and RPBE (under 1%), and by 0.031 eV in rev-vdW-DF2 (3%). In the 38 quickest of 64 cases that were repeated whole, r²SCAN+rVV10's values differed by a median 0.013 eV (1%). But three of those searches ended with another path or site, and had values up to fourfold, or 1.5 eV, apart. RPBE has no dispersion term, so can put a state that dispersion binds, as it does a large adsorbed molecule, far too high. The methods' agreement is therefore also counted without it. A value “on a cluster” is a hybrid's on the slab, corrected to the named method on a cluster that is cut from it, and so isn't independent of that hybrid's."], "members": [{"member": "HCOOH", "r²SCAN+rVV10": 0.9, "CCSD(T) on a cluster": 0.94, "HSE06-D3(BJ)": 1.01, "rev-vdW-DF2": 1.02, "RPBE": 1.19, "ωB97M-V on a cluster": 0.92}, {"member": "H₂O", "note": "Its own record lists a doubt.", "r²SCAN+rVV10": 1.36, "CCSD(T) on a cluster": 1.55, "HSE06-D3(BJ)": 1.41, "rev-vdW-DF2": 1.28, "RPBE": 1.45, "ωB97M-V on a cluster": 1.47}, {"member": "H₂O₂", "r²SCAN+rVV10": 1.26, "CCSD(T) on a cluster": 1.46, "HSE06-D3(BJ)": 1.36, "rev-vdW-DF2": 1.29, "RPBE": 1.36, "ωB97M-V on a cluster": 1.39}, {"member": "H₂S", "note": "Its own record lists a doubt.", "r²SCAN+rVV10": 0.82, "CCSD(T) on a cluster": 1.01, "HSE06-D3(BJ)": 0.82, "rev-vdW-DF2": 0.79, "RPBE": 0.95, "ωB97M-V on a cluster": 0.92}, {"member": "MeOH", "r²SCAN+rVV10": 1.29, "CCSD(T) on a cluster": 1.47, "HSE06-D3(BJ)": 1.35, "rev-vdW-DF2": 1.22, "RPBE": 1.42, "ωB97M-V on a cluster": 1.39}, {"member": "aniline", "r²SCAN+rVV10": 1.55, "HSE06-D3(BJ)": 1.58, "rev-vdW-DF2": 1.47, "RPBE": 1.76, "ωB97M-V on a cluster": 1.69}], "agreement": {"margin": 0.03, "all methods but CCSD(T) on a cluster and RPBE and ωB97M-V on a cluster": {"on_each_member's_sign": {"agree": 6, "disagree": 0}, "on_each_pair's_order": {"agree": 13, "disagree": 0, "too_close_to_tell": 2}}, "all methods": {"on_each_member's_sign": {"agree": 6, "disagree": 0}, "on_each_pair's_order": {"agree": 11, "disagree": 2, "too_close_to_tell": 2}}, "HSE06-D3(BJ) against r²SCAN+rVV10": {"on_each_member's_sign": {"agree": 6, "disagree": 0}, "on_each_pair's_order": {"agree": 14, "disagree": 0, "too_close_to_tell": 1}, "mean_difference": 0.0583, "mean_absolute_difference_as_percent_of_the_mean_size": 4.9, "mean_absolute_difference_in_changes_between_members_as_percent_of_their_mean_size": 15.2}, "rev-vdW-DF2 against r²SCAN+rVV10": {"on_each_member's_sign": {"agree": 6, "disagree": 0}, "on_each_pair's_order": {"agree": 13, "disagree": 0, "too_close_to_tell": 2}, "mean_difference": -0.0183, "mean_absolute_difference_as_percent_of_the_mean_size": 5.7, "mean_absolute_difference_in_changes_between_members_as_percent_of_their_mean_size": 27.1}, "RPBE against r²SCAN+rVV10": {"on_each_member's_sign": {"agree": 6, "disagree": 0}, "on_each_pair's_order": {"agree": 13, "disagree": 0, "too_close_to_tell": 2}, "mean_difference": 0.158, "mean_absolute_difference_as_percent_of_the_mean_size": 13.2, "mean_absolute_difference_in_changes_between_members_as_percent_of_their_mean_size": 26.3}, "ωB97M-V on a cluster against r²SCAN+rVV10": {"on_each_member's_sign": {"agree": 6, "disagree": 0}, "on_each_pair's_order": {"agree": 13, "disagree": 0, "too_close_to_tell": 2}, "mean_difference": 0.1, "mean_absolute_difference_as_percent_of_the_mean_size": 8.4, "mean_absolute_difference_in_changes_between_members_as_percent_of_their_mean_size": 13.8}, "CCSD(T) on a cluster against r²SCAN+rVV10": {"on_each_member's_sign": {"agree": 5, "disagree": 0}, "on_each_pair's_order": {"agree": 8, "disagree": 1, "too_close_to_tell": 1}, "mean_difference": 0.16, "mean_absolute_difference_as_percent_of_the_mean_size": 14.2, "mean_absolute_difference_in_changes_between_members_as_percent_of_their_mean_size": 22.4}}}, {"quantity": "the saddle's energy from the gas, in eV", "methods_and_checks": ["Plane-wave PAW DFT on slabs in VASP 6.6.1, with no zero-point terms. A learned potential proposed the structures, r²SCAN+rVV10 converged them, and any other method is a single point on those. This sort of step hasn't been checked against measurements. Where 17 of our saddles' energies from the gas were set against experiments, mostly for small molecules on silicon and metals, r²SCAN+rVV10 was off by 0.38 eV on average (70% of their mean size), and too low in 16. On the same structures the error was 0.30 eV (55%) in rev-vdW-DF2, 0.28 eV (51%) in RPBE. These checks, and any counts of repeated searches, are from calculations in our DFT code, another code. On our DFT code's structures for 81 cases, VASP's barriers and energies differed from that code's by a mean 0.016 eV in r²SCAN+rVV10 (1.4% of their mean size), by 0.009 eV or less in HSE06-D3(BJ) and RPBE (under 1%), and by 0.031 eV in rev-vdW-DF2 (3%). In the 38 quickest of 64 cases that were repeated whole, r²SCAN+rVV10's values differed by a median 0.013 eV (1%). But three of those searches ended with another path or site, and had values up to fourfold, or 1.5 eV, apart. RPBE has no dispersion term, so can put a state that dispersion binds, as it does a large adsorbed molecule, far too high. The methods' agreement is therefore also counted without it. A value “on a cluster” is a hybrid's on the slab, corrected to the named method on a cluster that is cut from it, and so isn't independent of that hybrid's."], "members": [{"member": "HCOOH", "r²SCAN+rVV10": 0.13, "CCSD(T) on a cluster": 0.2, "HSE06-D3(BJ)": 0.26, "rev-vdW-DF2": 0.31, "RPBE": 0.99, "ωB97M-V on a cluster": 0.19}, {"member": "H₂O", "note": "Its own record lists a doubt.", "r²SCAN+rVV10": 0.78, "CCSD(T) on a cluster": 1.05, "HSE06-D3(BJ)": 0.89, "rev-vdW-DF2": 0.77, "RPBE": 1.23, "ωB97M-V on a cluster": 0.96}, {"member": "H₂O₂", "r²SCAN+rVV10": 0.44, "CCSD(T) on a cluster": 0.74, "HSE06-D3(BJ)": 0.62, "rev-vdW-DF2": 0.54, "RPBE": 1.09, "ωB97M-V on a cluster": 0.67}, {"member": "H₂S", "note": "Its own record lists a doubt.", "r²SCAN+rVV10": 0.36, "CCSD(T) on a cluster": 0.52, "HSE06-D3(BJ)": 0.33, "rev-vdW-DF2": 0.36, "RPBE": 0.91, "ωB97M-V on a cluster": 0.43}, {"member": "MeOH", "r²SCAN+rVV10": 0.67, "CCSD(T) on a cluster": 0.91, "HSE06-D3(BJ)": 0.77, "rev-vdW-DF2": 0.66, "RPBE": 1.34, "ωB97M-V on a cluster": 0.83}, {"member": "aniline", "r²SCAN+rVV10": 0.79, "HSE06-D3(BJ)": 0.8, "rev-vdW-DF2": 0.79, "RPBE": 1.76, "ωB97M-V on a cluster": 0.92}], "agreement": {"margin": 0.03, "all methods but CCSD(T) on a cluster and RPBE and ωB97M-V on a cluster": {"on_each_member's_sign": {"agree": 6, "disagree": 0}, "on_each_pair's_order": {"agree": 13, "disagree": 0, "too_close_to_tell": 2}}, "all methods": {"on_each_member's_sign": {"agree": 6, "disagree": 0}, "on_each_pair's_order": {"agree": 11, "disagree": 3, "too_close_to_tell": 1}}, "HSE06-D3(BJ) against r²SCAN+rVV10": {"on_each_member's_sign": {"agree": 6, "disagree": 0}, "on_each_pair's_order": {"agree": 13, "disagree": 0, "too_close_to_tell": 2}, "mean_difference": 0.0833, "mean_absolute_difference_as_percent_of_the_mean_size": 17.7, "mean_absolute_difference_in_changes_between_members_as_percent_of_their_mean_size": 29.6}, "rev-vdW-DF2 against r²SCAN+rVV10": {"on_each_member's_sign": {"agree": 6, "disagree": 0}, "on_each_pair's_order": {"agree": 14, "disagree": 0, "too_close_to_tell": 1}, "mean_difference": 0.0433, "mean_absolute_difference_as_percent_of_the_mean_size": 9.5, "mean_absolute_difference_in_changes_between_members_as_percent_of_their_mean_size": 26.7}, "RPBE against r²SCAN+rVV10": {"on_each_member's_sign": {"agree": 6, "disagree": 0}, "on_each_pair's_order": {"agree": 12, "disagree": 2, "too_close_to_tell": 1}, "mean_difference": 0.692, "mean_absolute_difference_as_percent_of_the_mean_size": 130.9, "mean_absolute_difference_in_changes_between_members_as_percent_of_their_mean_size": 74.1}, "ωB97M-V on a cluster against r²SCAN+rVV10": {"on_each_member's_sign": {"agree": 6, "disagree": 0}, "on_each_pair's_order": {"agree": 14, "disagree": 0, "too_close_to_tell": 1}, "mean_difference": 0.138, "mean_absolute_difference_as_percent_of_the_mean_size": 26.2, "mean_absolute_difference_in_changes_between_members_as_percent_of_their_mean_size": 25.3}, "CCSD(T) on a cluster against r²SCAN+rVV10": {"on_each_member's_sign": {"agree": 5, "disagree": 0}, "on_each_pair's_order": {"agree": 10, "disagree": 0}, "mean_difference": 0.208, "mean_absolute_difference_as_percent_of_the_mean_size": 43.7, "mean_absolute_difference_in_changes_between_members_as_percent_of_their_mean_size": 35.4}}}, {"quantity": "the adsorption energy, in eV", "methods_and_checks": ["Plane-wave PAW DFT on slabs in VASP 6.6.1, with no zero-point terms. A learned potential proposed the structures, r²SCAN+rVV10 converged them, and any other method is a single point on those. This sort of step hasn't been checked against measurements. Where 17 of our saddles' energies from the gas were set against experiments, mostly for small molecules on silicon and metals, r²SCAN+rVV10 was off by 0.38 eV on average (70% of their mean size), and too low in 16. On the same structures the error was 0.30 eV (55%) in rev-vdW-DF2, 0.28 eV (51%) in RPBE. These checks, and any counts of repeated searches, are from calculations in our DFT code, another code. On our DFT code's structures for 81 cases, VASP's barriers and energies differed from that code's by a mean 0.016 eV in r²SCAN+rVV10 (1.4% of their mean size), by 0.009 eV or less in HSE06-D3(BJ) and RPBE (under 1%), and by 0.031 eV in rev-vdW-DF2 (3%). In the 38 quickest of 64 cases that were repeated whole, r²SCAN+rVV10's values differed by a median 0.013 eV (1%). But three of those searches ended with another path or site, and had values up to fourfold, or 1.5 eV, apart. RPBE has no dispersion term, so can put a state that dispersion binds, as it does a large adsorbed molecule, far too high. The methods' agreement is therefore also counted without it. A value “on a cluster” is a hybrid's on the slab, corrected to the named method on a cluster that is cut from it, and so isn't independent of that hybrid's."], "members": [{"member": "HCOOH", "r²SCAN+rVV10": -0.77, "CCSD(T) on a cluster": -0.74, "HSE06-D3(BJ)": -0.75, "rev-vdW-DF2": -0.71, "RPBE": -0.21, "ωB97M-V on a cluster": -0.73}, {"member": "H₂O", "note": "Its own record lists a doubt.", "r²SCAN+rVV10": -0.58, "CCSD(T) on a cluster": -0.5, "HSE06-D3(BJ)": -0.52, "rev-vdW-DF2": -0.51, "RPBE": -0.22, "ωB97M-V on a cluster": -0.52}, {"member": "H₂O₂", "r²SCAN+rVV10": -0.82, "CCSD(T) on a cluster": -0.71, "HSE06-D3(BJ)": -0.74, "rev-vdW-DF2": -0.75, "RPBE": -0.27, "ωB97M-V on a cluster": -0.72}, {"member": "H₂S", "note": "Its own record lists a doubt.", "r²SCAN+rVV10": -0.47, "CCSD(T) on a cluster": -0.49, "HSE06-D3(BJ)": -0.49, "rev-vdW-DF2": -0.43, "RPBE": -0.03, "ωB97M-V on a cluster": -0.49}, {"member": "MeOH", "r²SCAN+rVV10": -0.62, "CCSD(T) on a cluster": -0.55, "HSE06-D3(BJ)": -0.58, "rev-vdW-DF2": -0.56, "RPBE": -0.08, "ωB97M-V on a cluster": -0.56}, {"member": "aniline", "r²SCAN+rVV10": -0.76, "HSE06-D3(BJ)": -0.78, "rev-vdW-DF2": -0.68, "RPBE": 0.07, "ωB97M-V on a cluster": -0.76}], "agreement": {"margin": 0.03, "all methods but CCSD(T) on a cluster and RPBE and ωB97M-V on a cluster": {"on_each_member's_sign": {"agree": 6, "disagree": 0}, "on_each_pair's_order": {"agree": 11, "disagree": 1, "too_close_to_tell": 3}}, "all methods": {"on_each_member's_sign": {"agree": 4, "disagree": 1, "too_close_to_tell": 1}, "on_each_pair's_order": {"agree": 6, "disagree": 5, "too_close_to_tell": 4}}, "HSE06-D3(BJ) against r²SCAN+rVV10": {"on_each_member's_sign": {"agree": 6, "disagree": 0}, "on_each_pair's_order": {"agree": 11, "disagree": 1, "too_close_to_tell": 3}, "mean_difference": 0.0267, "mean_absolute_difference_as_percent_of_the_mean_size": 6.0, "mean_absolute_difference_in_changes_between_members_as_percent_of_their_mean_size": 30.9}, "rev-vdW-DF2 against r²SCAN+rVV10": {"on_each_member's_sign": {"agree": 6, "disagree": 0}, "on_each_pair's_order": {"agree": 14, "disagree": 0, "too_close_to_tell": 1}, "mean_difference": 0.0633, "mean_absolute_difference_as_percent_of_the_mean_size": 9.5, "mean_absolute_difference_in_changes_between_members_as_percent_of_their_mean_size": 9.8}, "RPBE against r²SCAN+rVV10": {"on_each_member's_sign": {"agree": 4, "disagree": 1, "too_close_to_tell": 1}, "on_each_pair's_order": {"agree": 9, "disagree": 4, "too_close_to_tell": 2}, "mean_difference": 0.547, "mean_absolute_difference_as_percent_of_the_mean_size": 81.6, "mean_absolute_difference_in_changes_between_members_as_percent_of_their_mean_size": 110.6}, "ωB97M-V on a cluster against r²SCAN+rVV10": {"on_each_member's_sign": {"agree": 6, "disagree": 0}, "on_each_pair's_order": {"agree": 11, "disagree": 1, "too_close_to_tell": 3}, "mean_difference": 0.04, "mean_absolute_difference_as_percent_of_the_mean_size": 7.0, "mean_absolute_difference_in_changes_between_members_as_percent_of_their_mean_size": 32.5}, "CCSD(T) on a cluster against r²SCAN+rVV10": {"on_each_member's_sign": {"agree": 5, "disagree": 0}, "on_each_pair's_order": {"agree": 8, "disagree": 0, "too_close_to_tell": 2}, "mean_difference": 0.054, "mean_absolute_difference_as_percent_of_the_mean_size": 9.5, "mean_absolute_difference_in_changes_between_members_as_percent_of_their_mean_size": 34.8}}}, {"quantity": "the reaction energy, in eV", "methods_and_checks": ["Plane-wave PAW DFT on slabs in VASP 6.6.1, with no zero-point terms. A learned potential proposed the structures, r²SCAN+rVV10 converged them, and any other method is a single point on those. This sort of step hasn't been checked against measurements. Where 17 of our saddles' energies from the gas were set against experiments, mostly for small molecules on silicon and metals, r²SCAN+rVV10 was off by 0.38 eV on average (70% of their mean size), and too low in 16. On the same structures the error was 0.30 eV (55%) in rev-vdW-DF2, 0.28 eV (51%) in RPBE. These checks, and any counts of repeated searches, are from calculations in our DFT code, another code. On our DFT code's structures for 81 cases, VASP's barriers and energies differed from that code's by a mean 0.016 eV in r²SCAN+rVV10 (1.4% of their mean size), by 0.009 eV or less in HSE06-D3(BJ) and RPBE (under 1%), and by 0.031 eV in rev-vdW-DF2 (3%). In the 38 quickest of 64 cases that were repeated whole, r²SCAN+rVV10's values differed by a median 0.013 eV (1%). But three of those searches ended with another path or site, and had values up to fourfold, or 1.5 eV, apart. RPBE has no dispersion term, so can put a state that dispersion binds, as it does a large adsorbed molecule, far too high. The methods' agreement is therefore also counted without it. A value “on a cluster” is a hybrid's on the slab, corrected to the named method on a cluster that is cut from it, and so isn't independent of that hybrid's."], "members": [{"member": "HCOOH", "r²SCAN+rVV10": -0.37, "HSE06-D3(BJ)": -0.32, "rev-vdW-DF2": -0.3, "RPBE": -0.18}, {"member": "H₂O", "note": "Its own record lists a doubt.", "r²SCAN+rVV10": -0.58, "CCSD(T) on a cluster": -0.55, "HSE06-D3(BJ)": -0.52, "rev-vdW-DF2": -0.54, "RPBE": -0.57, "ωB97M-V on a cluster": -0.54}, {"member": "H₂O₂", "r²SCAN+rVV10": -0.67, "CCSD(T) on a cluster": -0.61, "HSE06-D3(BJ)": -0.55, "rev-vdW-DF2": -0.6, "RPBE": -0.39, "ωB97M-V on a cluster": -0.59}, {"member": "H₂S", "note": "Its own record lists a doubt.", "r²SCAN+rVV10": -0.05, "HSE06-D3(BJ)": -0.12, "rev-vdW-DF2": -0.08, "RPBE": -0.04}, {"member": "MeOH", "r²SCAN+rVV10": -0.48, "HSE06-D3(BJ)": -0.44, "rev-vdW-DF2": -0.44, "RPBE": -0.37}, {"member": "aniline", "r²SCAN+rVV10": -0.26, "HSE06-D3(BJ)": -0.32, "rev-vdW-DF2": -0.22, "RPBE": 0.19, "ωB97M-V on a cluster": -0.31}], "agreement": {"margin": 0.03, "all methods but RPBE and CCSD(T) on a cluster and ωB97M-V on a cluster": {"on_each_member's_sign": {"agree": 6, "disagree": 0}, "on_each_pair's_order": {"agree": 13, "disagree": 0, "too_close_to_tell": 2}}, "all methods": {"on_each_member's_sign": {"agree": 5, "disagree": 1}, "on_each_pair's_order": {"agree": 11, "disagree": 2, "too_close_to_tell": 2}}, "HSE06-D3(BJ) against r²SCAN+rVV10": {"on_each_member's_sign": {"agree": 6, "disagree": 0}, "on_each_pair's_order": {"agree": 13, "disagree": 0, "too_close_to_tell": 2}, "mean_difference": 0.0233, "mean_absolute_difference_as_percent_of_the_mean_size": 16.6, "mean_absolute_difference_in_changes_between_members_as_percent_of_their_mean_size": 31.7}, "rev-vdW-DF2 against r²SCAN+rVV10": {"on_each_member's_sign": {"agree": 6, "disagree": 0}, "on_each_pair's_order": {"agree": 15, "disagree": 0}, "mean_difference": 0.0383, "mean_absolute_difference_as_percent_of_the_mean_size": 12.0, "mean_absolute_difference_in_changes_between_members_as_percent_of_their_mean_size": 14.1}, "RPBE against r²SCAN+rVV10": {"on_each_member's_sign": {"agree": 5, "disagree": 1}, "on_each_pair's_order": {"agree": 12, "disagree": 2, "too_close_to_tell": 1}, "mean_difference": 0.175, "mean_absolute_difference_as_percent_of_the_mean_size": 43.6, "mean_absolute_difference_in_changes_between_members_as_percent_of_their_mean_size": 74.1}, "ωB97M-V on a cluster against r²SCAN+rVV10": {"on_each_member's_sign": {"agree": 3, "disagree": 0}, "on_each_pair's_order": {"agree": 3, "disagree": 0}, "mean_difference": 0.0233, "mean_absolute_difference_as_percent_of_the_mean_size": 11.3, "mean_absolute_difference_in_changes_between_members_as_percent_of_their_mean_size": 31.7}, "CCSD(T) on a cluster against r²SCAN+rVV10": {"on_each_member's_sign": {"agree": 2, "disagree": 0}, "on_each_pair's_order": {"agree": 1, "disagree": 0}, "mean_difference": 0.045, "mean_absolute_difference_as_percent_of_the_mean_size": 7.2, "mean_absolute_difference_in_changes_between_members_as_percent_of_their_mean_size": 33.3}}}]}